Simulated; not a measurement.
{"formula": "Na3AgU2Se6", "space_group": "C2/m", "property": "Bader charges", "method": {"name": "r²SCAN+rVV10, with Bader's analysis of the density", "program": "our DFT code", "known_error": "In our tests on over 100 crystals, our DFT code's and VASP's mean charges of an element differed by 0.01 e in the median, and by about 0.3 e at most, in perchlorates, where our DFT code's match a calculation with all the electrons."}, "notes": ["A Bader charge is not an oxidation state: in a salt it's usually smaller, and in an alloy it also counts how the atoms share the space.", "Our own script averages the atoms' charges, and gives any maximum of the density on a bond between two like atoms of a non-metal or metalloid to those atoms.", "Electrons between the atoms, as in an electride, count as an atom's unless the density has a maximum there.", "The values leave out spin–orbit coupling.", "The remaining notes are on the crystal's structure and ground state.", "A partly filled 5f shell has several states in r²SCAN, and a calculation can end in one that is up to 0.1 eV per atom above the lowest, with another gap and another ranking of the magnetic orders.", "The ground state's moments on uranium are the spins alone, without the orbital moments that spin–orbit coupling brings. The real moments on uranium, and their order, may be quite different, or they may vanish.", "r²SCAN puts the filled 5f levels of uranium too high and the empty ones too low, which can close a gap, and then makes its magnetic order unreliable.", "The ground state's two gaps alone don't show whether spin–orbit coupling has inverted the bands.", "r²SCAN+rVV10 can give a metal moments that are too large, or that the real one lacks, and can choose the wrong order."], "caution": "The crystal's structure or ground state is in some doubt; see the notes after the results.", "structure": {"cell": {"a": 7.126, "b": 12.321, "c": 7.261, "beta": 109.07}, "sites": [["Na", "2a", 0, 0, 0], ["Na", "4g", 0, 0.3397, 0], ["Ag", "2d", 0, 0.5, 0.5], ["U", "4h", 0, 0.1675, 0.5], ["Se", "4i", 0.2321, 0, 0.7344], ["Se", "8j", 0.2483, 0.1729, 0.2652]], "relaxed_in": "r²SCAN+rVV10", "starting_structure": "a calculated one from the Alexandria database"}, "values": {"mean_charges_e": {"Na": 0.86, "Ag": 0.42, "U": 1.96, "Se": -1.15}, "mean_basin_volumes_Å3": {"Na": 9.5, "Ag": 20.8, "U": 20.6, "Se": 35.2}}, "ground_state": {"method": "r²SCAN+rVV10", "program": "our DFT code", "energy_above_hull_meV_per_atom": 2, "magnetic_order": "ferromagnetic", "kind_of_order_is_decided_in_this_method": false}, "notes_on_the_results": {"notes": ["The remaining notes are on the crystal's structure and ground state.", "The magnetic order is undecided, since the lowest states are too close to rank with confidence.", "The ground state's bands, in r²SCAN+rVV10, touch or overlap only slightly, and that functional can close a real gap."]}, "run_times": {"this_property": ["Our DFT code, r²SCAN+rVV10 single point with Bader charges (12 atoms, 288 k-points, spin-polarised): 2.2 min on 16 vCPUs (Intel Xeon)."]}}